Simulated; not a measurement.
{"formula": "Fe4PdAl5", "space_group": "P4/mmm", "property": "altermagnetism and spin splitting", "method": {"name": "r²SCAN", "program": "dft", "known_error": "Its classing of a given order agreed with a second analysis for all 137 antiferromagnets in our tests, so it is as sure as the calculated order and structure."}, "notes": ["The remaining notes are on the crystal's structure and ground state.", "r²SCAN puts the magnetic metals Cr, Fe and Co too low in energy beside many of their compounds, so one that has been made can seem unstable, most of all where that element is among its competing phases.", "r²SCAN can give a metal moments that are too large, or that the real one lacks, and can choose the wrong order."], "structure": {"cell": {"a": 2.982, "c": 14.273}, "sites": [["Fe", "2g", 0, 0, 0.2098], ["Fe", "2g", 0, 0, 0.4056], ["Pd", "1a", 0, 0, 0], ["Al", "1d", 0.5, 0.5, 0.5], ["Al", "2h", 0.5, 0.5, 0.1125], ["Al", "2h", 0.5, 0.5, 0.3038]], "relaxed_in": "r²SCAN", "starting_structure": "a calculated one from the Alexandria database"}, "values": {"is_altermagnet": false, "largest_spin_moment_within_a_sphere_μB": 2.21}, "ground_state": {"method": "r²SCAN", "program": "dft", "energy_above_hull_meV_per_atom": 42, "magnetic_order": "antiferromagnetic"}, "notes_on_the_results": {"notes": ["In the calculated order, spins are parallel out to 2.79 Å, and opposed in all of the Fe1–Fe1 pairs at 2.98 Å and in all of the Fe2–Fe2 pairs at 2.98 Å. An element's sites are numbered as they come in the structure. The real crystal's pattern can be another.", "It isn't an altermagnet, since a translation takes one spin's atoms to the other's, which makes the two spins' bands the same at every k-point. None of the orders that were searched is one."]}}